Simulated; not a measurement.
{"series": "Guests put into the same voids of amorphous Ta₅₀Si₂₀N₃₀, in which only the guest changes", "guest": "Ag", "host": "amorphous Ta₅₀Si₂₀N₃₀", "what": "One extra Ag atom, put in turn into each cell's roomiest void and the roomiest that lies 4.5 Å or more from that, and the lowest way that was found out of the place in which it comes to rest. That can be the site of a host atom, which it has pushed away. These are single hops, often uphill or with neighbours moving too, and not a path across the film.", "method": "Plane-wave PAW DFT in our DFT code, in neutral cells at the host's own lattice, with a Gaussian smearing of 0.1 eV and no vibrational terms. r²SCAN relaxed the atoms to about 0.025 eV/Å, and ran climbing-image elastic bands to 0.06, at the one k-point (¼, ¼, ¼) and without the program's default test that a top has only one unstable direction. Its energies are single points with a search for lower electronic states, on a shifted 2×2×2 mesh, with a smooth cutoff centred on 510 eV, and are extrapolated to no smearing. PBEsol and RPBE have the same structures, scaled to the host's volume in that functional, with no relaxation or search of their own, so a very low barrier can come out negative. They start from r²SCAN's state, or for a foreign guest from V to Ni afresh, with a moment on it.", "search": "The learned potential PET-MAD-S 1.6 let the guest fall, up to six times, to any lower state that it found within 2 Å or behind a barrier under 0.3 eV. It then pulled it in up to 16 directions until it rested in a well 2 Å or more away, and relaxed up to six of those paths. r²SCAN ran up to four of the lowest. From r²SCAN's start, another learned potential then made bands to up to 32 points around the guest, and r²SCAN ran up to three of the lowest. Where r²SCAN met a lower start, both searches proposed again from there, for up to six rounds in all. r²SCAN's lowest band from the last start that moves the guest 1.8 Å or more is given, with any that ends in a well preferred. In 2 of the voids a like guest's result pointed to a much lower path or site, so its path, or its whole structure with this guest in its place, was tried too, with more rounds from any lower start. ", "definitions": "The solution energy is the cell's with the guest, less the host's and that of an atom of the guest's element. Where the host relaxed to a lower state once the guest was taken out, that state is the reference (host_settled_by_eV). The barrier is the path's top over its start, and the top over the element is the sum of those two. Any settling of the glass along the path counts in its top and end. An element's reference is its crystal, relaxed in each functional: face-centred cubic Ag. A rate is (kT/h) exp(−barrier/kT), with that prefactor assumed, for a guest that is already at the start. It ignores the hop back, and so is no rate of diffusion. Neighbours lie within 0.45 Å of the sum of the two covalent radii. Charges and volumes are Bader's, and are null where the program warned of unstable basins at or beside the guest, and for Be, whose charges proved erratic. Moments are Hirshfeld's, and in a host that is otherwise no magnet a small one on the cell alone may be an artefact. atoms_near lists those within 3.6 Å of the guest, by their x, y and z from it in Å. band is at the one k-point, and gives each image's distance of the guest from its start in Å, and its energy in eV. Of the other bands, an unfinished one was usually stopped as too high, so its top is no saddle, and one to no well ends under 0.05 eV below its top. band's_warnings are the program's own codes. estimated_change_at_a_relaxed_volume_eV comes from the pressures and the bulk modulus, and isn't included in any value.", "lab_check": "This missed its check. It rests on three loose measurements of Cu's activation energy, with a mark of 25% on average. The last probably includes the energy of solution, and our mean top over the element is 58% under it. We found no value that we could use for amorphous Ta–N, Ta–Si–N, Ti–Si–N, W–N or a carbide. In 32 scored cases in metallic glasses the same barrier was on average 53% off, and too low in all. So these single hops' barriers and rates shouldn't be taken for those of long-range diffusion. No solution energy was checked.", "known_errors": "Sites differ, so in nitrides and carbides a case's mean solution energy has a standard error of about 0.24 eV (34% of its typical size), and its mean barrier one of 0.23 eV (18%). In other hosts those are 0.16 eV (26%) and 0.18 eV (16%). A missed path leaves a barrier too high, and a missed site leaves a solution energy too high and usually its barrier too low. A settling of the glass that no run exposed counts as binding, and leaves a solution energy too low. The later rounds of the search lowered the first round's top by over 0.1 eV in 161 of 791 voids. In 5% of hops the motion across the top is chiefly the host's, so the barrier of the guest's own step may differ. In 15 cases, a search twice as hard from another seed moved 90 solution energies by a mean of 0.24 eV (31% of their mean size): 22 down and 14 up by over 0.1 eV, and at worst by 2.0. It moved 88 barriers by a mean of 0.29 eV (22% of their mean size): 22 down and 24 up by over 0.1 eV, and at worst by 2.5. It moved those 15 cases' mean barriers by a mean of 0.16 eV (12% of their mean size). Going from the one k-point to the mesh moved 1309 barriers of voids and vacancies by a mean of 0.05 eV (5% of their mean size), and a 3×3×3 mesh then moved 16 voids' barriers by a mean of 0.02 eV (1% of their mean size). VASP's r²SCAN, on the same structures, differed from 23 barriers by a mean of 0.005 eV (0.5% of their mean size). The test of a top's order left 13 voids' barriers unchanged, 12 of them in metallic glasses. Three more, in trial cells of nitrides, gave no comparison, as the repeat found a lower start. No larger cell was tried.", "the_host": {"cells": "3 periodic cells with no surface, chosen from four or five for a low energy and no strong Bragg peak, though so small a cell can be partly ordered or demixed. Learned potentials quenched them from the melt (NEP89, under 1 GPa, at about 9, 30 and 100 K/ps), with springs to keep hot anions from pairing. The learned PET-MAD-S 1.6 annealed each briefly and kept whichever of 750 or more local disturbances, swaps of unlike atoms among them, lowered it, and r²SCAN relaxed it to about zero stress. Such a glass can still settle further, and a deposited film can be more porous, less pure or crystalline.", "atoms_in_a_cell": {"N": 33, "Si": 22, "Ta": 55}, "in_r²SCAN_without_spin": {"density_g_cm3": 12.28, "one_cell's_rough_bulk_modulus_GPa": 220, "states_at_the_Fermi_level_per_eV_and_atom": 0.37, "mean_Bader_charges_e": {"N": -1.72, "Si": -0.85, "Ta": 1.37}}}, "over_the_voids": {"solution_energy_eV": {"count": 6, "mean": {"r²SCAN": 1.24, "PBEsol": 1.02, "RPBE": 1.25}, "r²SCAN's_range": [0.39, 2.02], "r²SCAN's_standard_error": 0.28, "methods'_agreement_beyond_0.05_eV": {"on_each_member's_sign": {"agree": 6, "disagree": 0}, "on_each_pair's_order": {"agree": 13, "disagree": 1, "too_close_to_tell": 1}}}, "barrier_eV": {"count": 6, "mean": {"r²SCAN": 1.75, "PBEsol": 1.8, "RPBE": 1.62}, "r²SCAN's_range": [0.71, 2.39], "r²SCAN's_standard_error": 0.26, "methods'_agreement_beyond_0.05_eV": {"on_each_member's_sign": {"agree": 6, "disagree": 0}, "on_each_pair's_order": {"agree": 12, "disagree": 1, "too_close_to_tell": 2}}}, "top_over_the_element_eV": {"count": 6, "mean": {"r²SCAN": 3.0, "PBEsol": 2.82, "RPBE": 2.87}, "r²SCAN's_range": [2.19, 4.03], "r²SCAN's_standard_error": 0.3, "methods'_agreement_beyond_0.05_eV": {"on_each_member's_sign": {"agree": 6, "disagree": 0}, "on_each_pair's_order": {"agree": 15, "disagree": 0}}}}, "voids": [{"cell": 1, "solution_energy_eV": {"r²SCAN": 0.39, "PBEsol": 0.17, "RPBE": 0.42}, "barrier_eV": {"r²SCAN": 1.8, "PBEsol": 1.84, "RPBE": 1.68}, "top_over_the_element_eV": {"r²SCAN": 2.19, "PBEsol": 2.01, "RPBE": 2.1}, "end_over_start_eV": {"r²SCAN": -0.62, "PBEsol": -0.5, "RPBE": -0.56}, "log10_of_the_hop's_rate_per_s": {"100 °C": {"r²SCAN": -11.4, "PBEsol": -12.0, "RPBE": -9.8, "spread": 2.2}, "400 °C": {"r²SCAN": -0.3, "PBEsol": -0.6, "RPBE": 0.6, "spread": 1.2}}, "in_r²SCAN": {"start's_distance_from_the_void_Å": 0.5, "at_the_start": {"neighbours": {"Si": {"count": 3, "shortest_Å": 2.41, "mean_Å": 2.5}, "Ta": {"count": 6, "shortest_Å": 2.75, "mean_Å": 3.08}}, "charge_e": -0.56, "volume_Å³": 18.2, "moment_μB": 0.0}, "host_atoms_displaced_over_1_Å_at_the_start": {"Si": 1}, "rise_in_the_cell's_pressure_on_insertion_GPa": 1.88, "estimated_change_at_a_relaxed_volume_eV": {"solution_energy": -0.07, "barrier": -0.07}, "at_the_top": {"neighbours": {"Si": {"count": 5, "shortest_Å": 2.32, "mean_Å": 2.45}, "Ta": {"count": 4, "shortest_Å": 2.94, "mean_Å": 3.01}}, "charge_e": -0.83, "volume_Å³": 18.3, "moment_μB": 0.0, "atoms_near": "Si -1.37 1.62 0.95; Si 2.06 -1.09 -0.31; Si -1.95 -1.50 0.19; Si 0.02 1.94 -1.54; Si 0.72 -1.53 2.05; Ta 0.14 -2.41 -1.68; Ta -2.06 0.18 -2.10; Ta 1.53 0.16 -2.64; Ta 1.24 0.91 2.71"}, "moving_most_across_the_top": "Si, 2.3 Å from the guest", "at_the_end": {"neighbours": {"Si": {"count": 4, "shortest_Å": 2.42, "mean_Å": 2.52}, "Ta": {"count": 5, "shortest_Å": 2.92, "mean_Å": 3.12}}, "charge_e": -0.47, "volume_Å³": 18.5, "moment_μB": 0.0}, "jump_Å": 2.17, "neighbours_left_behind": 4, "other_atoms_that_moved_over_1_Å": ["Si 2.7"], "band": [[0.0, 0.0], [0.6, 0.39], [1.5, 0.75], [2.2, 0.92], [2.4, 1.44], [2.6, 1.74], [2.7, 1.69], [2.7, 1.33], [2.5, 0.32], [2.2, -0.2], [2.2, -0.58]], "other_bands'_tops_eV": ["2.28", "2.98 (unfinished)", "3.69 (unfinished)", "4.14 (unfinished)"], "proposed_paths_that_gave_no_band": 1, "moved_with_spin": false, "rise_in_the_cell's_pressure_from_start_to_top_GPa": 0.72}}, {"cell": 1, "took_the_site_of_a_host_atom": "Si", "solution_energy_eV": {"r²SCAN": 1.17, "PBEsol": 1.08, "RPBE": 1.29}, "barrier_eV": {"r²SCAN": 2.39, "PBEsol": 2.31, "RPBE": 2.22}, "top_over_the_element_eV": {"r²SCAN": 3.57, "PBEsol": 3.39, "RPBE": 3.51}, "end_over_start_eV": {"r²SCAN": 0.84, "PBEsol": 0.74, "RPBE": 0.79}, "log10_of_the_hop's_rate_per_s": {"100 °C": {"r²SCAN": -19.4, "PBEsol": -18.3, "RPBE": -17.1, "spread": 2.3}, "400 °C": {"r²SCAN": -4.8, "PBEsol": -4.1, "RPBE": -3.5, "spread": 1.3}}, "in_r²SCAN": {"start's_distance_from_the_void_Å": 2.0, "at_the_start": {"neighbours": {"Si": {"count": 2, "shortest_Å": 2.55, "mean_Å": 2.58}, "Ta": {"count": 8, "shortest_Å": 2.7, "mean_Å": 3.0}}, "charge_e": -0.79, "volume_Å³": 19.2, "moment_μB": 0.0, "atoms_near": "Si 1.41 0.86 1.95; Si 1.99 -0.82 -1.48; Ta -0.91 -0.84 2.40; Ta -1.69 1.60 -1.50; Ta 0.33 -2.74 0.39; Ta 2.22 1.79 -0.36; Ta -0.22 -1.48 -2.46; N 0.57 2.42 -1.46; Ta -2.47 -1.57 -0.35; N -2.06 2.40 0.37; N -0.88 0.52 -3.15; N -1.65 -2.56 1.43; N 0.75 -2.16 2.53; Ta 1.14 1.18 -3.02; N -0.97 -3.06 -1.25; Ta -0.24 3.58 0.08"}, "host_atoms_displaced_over_1_Å_at_the_start": {"Si": 2, "Ta": 2}, "rise_in_the_cell's_pressure_on_insertion_GPa": 2.09, "estimated_change_at_a_relaxed_volume_eV": {"solution_energy": -0.09, "barrier": -0.04}, "at_the_top": {"neighbours": {"Si": {"count": 2, "shortest_Å": 2.35, "mean_Å": 2.36}, "Ta": {"count": 6, "shortest_Å": 2.61, "mean_Å": 3.01}}, "charge_e": -0.64, "volume_Å³": 18.4, "moment_μB": 0.0, "atoms_near": "Si -1.00 1.92 0.91; Si 0.82 0.02 -2.22; Ta -1.31 -2.25 0.18; Ta 2.50 -1.20 -0.04; Ta 0.70 2.54 -0.89; N -0.95 -1.49 2.23; Ta -2.40 -0.05 1.79; Si 1.94 -0.29 2.30; Ta -1.59 -0.75 -2.85; Si 0.89 -3.20 -0.62; Si 3.17 1.06 -1.13; Ta -2.72 1.76 -1.44"}, "moving_most_across_the_top": "the guest", "at_the_end": {"neighbours": {"Si": {"count": 4, "shortest_Å": 2.49, "mean_Å": 2.62}, "Ta": {"count": 5, "shortest_Å": 2.75, "mean_Å": 2.91}}, "charge_e": -0.55, "volume_Å³": 18.1, "moment_μB": 0.0}, "jump_Å": 3.4, "neighbours_left_behind": 8, "other_atoms_that_moved_over_1_Å": ["Si 2.0", "Si 1.1"], "band": [[0.0, 0.0], [0.1, 0.5], [0.1, 0.53], [0.1, 0.58], [0.2, 0.54], [0.9, 1.85], [1.7, 2.41], [2.3, 2.06], [3.0, 1.57], [3.3, 1.26], [3.4, 1.04]], "other_bands'_tops_eV": ["2.62 (unfinished)", "2.73 (unfinished)", "2.87 (unfinished)", "3.13 (unfinished)", "4.93 (unfinished)"], "moved_with_spin": false, "rise_in_the_cell's_pressure_from_start_to_top_GPa": 0.44}}, {"cell": 2, "doubts": ["Some of these results are doubtful; see the notes after them."], "solution_energy_eV": {"PBEsol": 0.15, "RPBE": 0.59}, "barrier_eV": {"r²SCAN": 1.77, "PBEsol": 2.0, "RPBE": 1.59}, "top_over_the_element_eV": {"r²SCAN": 2.26, "PBEsol": 2.14, "RPBE": 2.18}, "end_over_start_eV": {"r²SCAN": 1.47, "PBEsol": 1.55, "RPBE": 1.26}, "log10_of_the_hop's_rate_per_s": {"100 °C": {"r²SCAN": -11.1, "PBEsol": -14.1, "RPBE": -8.6, "spread": 5.5}, "400 °C": {"r²SCAN": -0.1, "PBEsol": -1.8, "RPBE": 1.2, "spread": 3.0}}, "host_settled_by_eV": {"r²SCAN": 1.15}, "in_r²SCAN": {"start's_distance_from_the_void_Å": 0.6, "at_the_start": {"neighbours": {"N": {"count": 1, "shortest_Å": 2.6, "mean_Å": 2.6}, "Si": {"count": 2, "shortest_Å": 2.4, "mean_Å": 2.45}, "Ta": {"count": 7, "shortest_Å": 2.78, "mean_Å": 2.91}}, "charge_e": -0.7, "volume_Å³": 17.8, "moment_μB": 0.0, "atoms_near": "Si 1.00 1.38 -1.69; Si -0.20 -2.08 1.37; N -2.19 0.12 -1.39; Ta 2.26 -1.16 1.13; Ta -1.38 -2.04 -1.35; Ta -2.72 -0.31 0.60; Ta -0.26 0.67 2.76; Ta 1.62 2.27 0.73; N -0.26 2.40 1.62; Ta 1.49 -1.33 -2.14; N 2.93 0.69 0.62; N 1.67 -0.15 2.88; Ta -1.14 0.25 -3.12; N -2.30 0.22 2.60; N -2.79 2.03 0.46; Si -1.43 3.25 0.53"}, "host_atoms_displaced_over_1_Å_at_the_start": {"N": 4, "Si": 1}, "rise_in_the_cell's_pressure_on_insertion_GPa": 0.89, "estimated_change_at_a_relaxed_volume_eV": {"solution_energy": -0.03, "barrier": -0.17}, "at_the_top": {"neighbours": {"N": {"count": 2, "shortest_Å": 2.27, "mean_Å": 2.43}, "Si": {"count": 2, "shortest_Å": 2.32, "mean_Å": 2.38}, "Ta": {"count": 7, "shortest_Å": 2.67, "mean_Å": 3.13}}, "charge_e": -0.35, "volume_Å³": 17.4, "moment_μB": 0.0, "atoms_near": "N 0.53 0.25 2.19; Si 1.56 -1.04 -1.36; Si -1.62 1.69 0.68; N -2.47 -0.03 0.77; Ta 2.31 0.20 1.32; Ta -2.33 0.11 -1.36; N -1.67 -1.97 -1.16; Ta 0.27 2.67 -1.09; Ta 0.54 0.67 -3.19; Ta -2.18 -2.37 0.90; Ta 0.12 -1.39 3.19; N -1.43 0.03 -3.18; Ta 2.83 1.41 -1.52"}, "moving_most_across_the_top": "the guest", "at_the_end": {"neighbours": {"N": {"count": 1, "shortest_Å": 2.22, "mean_Å": 2.22}, "Si": {"count": 2, "shortest_Å": 2.36, "mean_Å": 2.38}, "Ta": {"count": 7, "shortest_Å": 2.65, "mean_Å": 3.08}}, "charge_e": -0.55, "volume_Å³": 18.3, "moment_μB": 0.0}, "jump_Å": 2.61, "neighbours_left_behind": 8, "other_atoms_that_moved_over_1_Å": [], "band": [[0.0, 0.0], [0.0, 0.07], [0.1, 0.17], [0.1, 0.44], [0.4, 0.71], [1.1, 1.38], [1.6, 1.65], [2.1, 1.75], [2.3, 1.73], [2.5, 1.56], [2.6, 1.46]], "other_bands'_tops_eV": ["4.54 (unfinished)", "4.57 (unfinished)"], "proposed_paths_that_gave_no_band": 1, "moved_with_spin": false, "rise_in_the_cell's_pressure_from_start_to_top_GPa": 1.83}, "notes_on_the_results": {"doubts": ["The host settled by 1.1 eV around this guest, so its cell is no longer quite the one that other guests met."]}}, {"cell": 2, "took_the_site_of_a_host_atom": "Si", "solution_energy_eV": {"r²SCAN": 1.73, "PBEsol": 1.52, "RPBE": 1.52}, "barrier_eV": {"r²SCAN": 1.47, "PBEsol": 1.71, "RPBE": 1.58}, "top_over_the_element_eV": {"r²SCAN": 3.2, "PBEsol": 3.23, "RPBE": 3.11}, "end_over_start_eV": {"r²SCAN": 1.23, "PBEsol": 1.36, "RPBE": 1.32}, "log10_of_the_hop's_rate_per_s": {"100 °C": {"r²SCAN": -6.9, "PBEsol": -10.2, "RPBE": -8.5, "spread": 3.3}, "400 °C": {"r²SCAN": 2.2, "PBEsol": 0.3, "RPBE": 1.3, "spread": 1.9}}, "in_r²SCAN": {"start's_distance_from_the_void_Å": 2.2, "at_the_start": {"neighbours": {"Si": {"count": 2, "shortest_Å": 2.42, "mean_Å": 2.47}, "Ta": {"count": 6, "shortest_Å": 2.82, "mean_Å": 2.91}}, "charge_e": -0.8, "volume_Å³": 19.8, "moment_μB": 0.0, "atoms_near": "Si 0.70 1.44 -1.82; Si -1.68 0.10 1.86; Ta -1.36 -1.81 -1.67; Ta 1.90 -1.11 -1.78; Ta 1.87 -1.76 1.36; Ta 0.50 0.86 2.74; Ta -2.70 1.15 -0.22; Ta 0.06 3.06 0.16; Si -0.28 -1.62 2.66; N 2.35 0.08 2.31; N 1.36 2.57 1.64; Si -2.75 -1.79 0.68"}, "host_atoms_displaced_over_1_Å_at_the_start": {"Si": 1}, "rise_in_the_cell's_pressure_on_insertion_GPa": 2.87, "estimated_change_at_a_relaxed_volume_eV": {"solution_energy": -0.18, "barrier": 0.04}, "at_the_top": {"neighbours": {"Si": {"count": 2, "shortest_Å": 2.29, "mean_Å": 2.39}, "Ta": {"count": 8, "shortest_Å": 2.64, "mean_Å": 2.9}}, "charge_e": null, "moment_μB": 0.0, "atoms_near": "Si 0.56 -0.63 2.13; Si 1.25 2.15 0.04; Ta -1.08 2.08 -1.22; Ta -0.34 -1.52 -2.16; N -2.44 1.12 0.21; Ta -1.12 -2.54 0.66; Ta 2.04 -1.99 0.33; Ta 2.23 0.38 -1.80; Ta -2.00 0.23 2.24; N 0.44 -2.86 -0.92; Ta -2.87 -0.35 -1.02; Ta 0.18 2.20 2.31; N -1.82 0.76 -2.75; N 1.13 -0.79 -3.31"}, "moving_most_across_the_top": "Ta, 2.7 Å from the guest", "at_the_end": {"neighbours": {"Si": {"count": 2, "shortest_Å": 2.38, "mean_Å": 2.47}, "Ta": {"count": 8, "shortest_Å": 2.67, "mean_Å": 2.92}}, "charge_e": -0.83, "volume_Å³": 17.4, "moment_μB": 0.0}, "jump_Å": 2.39, "neighbours_left_behind": 2, "other_atoms_that_moved_over_1_Å": ["Si 2.9", "Si 1.5", "Ta 1.4", "Si 1.4", "Ta 1.3"], "band": [[0.0, 0.0], [0.5, 0.54], [1.1, 1.53], [1.5, 1.45], [1.7, 0.93], [1.8, 0.82], [1.8, 1.11], [1.8, 0.74], [2.0, 1.15], [2.2], [2.4, 1.4]], "other_bands'_tops_eV": ["2.88 (unfinished)", "2.97 (unfinished)", "3.12 (unfinished)"], "moved_with_spin": false, "rise_in_the_cell's_pressure_from_start_to_top_GPa": -0.33}}, {"cell": 3, "doubts": ["Some of these results are doubtful; see the notes after them."], "solution_energy_eV": {"r²SCAN": 2.02, "PBEsol": 1.77, "RPBE": 1.96}, "barrier_eV": {"r²SCAN": 0.71, "PBEsol": 0.61, "RPBE": 0.63}, "top_over_the_element_eV": {"r²SCAN": 2.73, "PBEsol": 2.37, "RPBE": 2.58}, "end_over_start_eV": {"r²SCAN": 0.16, "PBEsol": 0.09, "RPBE": 0.3}, "log10_of_the_hop's_rate_per_s": {"100 °C": {"r²SCAN": 3.3, "PBEsol": 4.7, "RPBE": 4.4, "spread": 1.4}, "400 °C": {"r²SCAN": 7.8, "PBEsol": 8.6, "RPBE": 8.5, "spread": 0.8}}, "in_r²SCAN": {"start's_distance_from_the_void_Å": 1.7, "at_the_start": {"neighbours": {"N": {"count": 2, "shortest_Å": 2.39, "mean_Å": 2.49}, "Si": {"count": 2, "shortest_Å": 2.37, "mean_Å": 2.42}, "Ta": {"count": 9, "shortest_Å": 2.76, "mean_Å": 3.12}}, "charge_e": -0.31, "volume_Å³": 16.6, "moment_μB": 0.0, "atoms_near": "Si 0.77 1.14 -1.93; N -2.32 0.22 0.54; Si 2.25 -0.94 -0.41; N 0.67 0.03 2.49; Ta -1.93 1.65 -1.07; N -1.12 -2.57 0.50; Ta -0.05 -1.90 2.19; Ta -1.45 0.75 2.40; Ta 0.39 -2.75 -0.93; Ta 1.35 1.95 1.95; Ta -0.89 -0.50 -2.95; Ta 0.85 3.23 -0.59; Ta 2.75 -0.57 2.06; Ta -2.84 -1.70 1.16; N -2.73 0.27 -2.23"}, "host_atoms_displaced_over_1_Å_at_the_start": {"Si": 2}, "rise_in_the_cell's_pressure_on_insertion_GPa": 2.22, "estimated_change_at_a_relaxed_volume_eV": {"solution_energy": -0.11, "barrier": 0.02}, "at_the_top": {"neighbours": {"N": {"count": 1, "shortest_Å": 2.35, "mean_Å": 2.35}, "Si": {"count": 2, "shortest_Å": 2.38, "mean_Å": 2.43}, "Ta": {"count": 8, "shortest_Å": 2.74, "mean_Å": 3.06}}, "charge_e": -0.35, "volume_Å³": 16.5, "moment_μB": 0.0, "atoms_near": "N -2.25 0.28 0.60; Si 0.99 1.17 -1.82; Si 2.32 -0.81 -0.33; N 0.79 0.09 2.56; N -1.03 -2.47 0.54; Ta -1.81 1.96 -0.62; Ta 0.52 -2.65 -0.90; Ta 0.06 -1.85 2.23; Ta -1.33 0.83 2.44; Ta -0.78 -0.39 -2.85; Ta 1.43 2.02 1.98; N -2.21 0.92 -2.31; Ta -2.75 -1.61 1.23; Ta 0.95 3.33 -0.58"}, "moving_most_across_the_top": "N, 3.3 Å from the guest", "at_the_end": {"neighbours": {"N": {"count": 2, "shortest_Å": 2.1, "mean_Å": 2.2}, "Si": {"count": 2, "shortest_Å": 2.4, "mean_Å": 2.52}, "Ta": {"count": 6, "shortest_Å": 2.57, "mean_Å": 2.88}}, "charge_e": -0.42, "volume_Å³": 16.6, "moment_μB": 0.0}, "jump_Å": 2.08, "neighbours_left_behind": 7, "other_atoms_that_moved_over_1_Å": ["N 1.7", "Si 1.2", "Si 1.2"], "band": [[0.0, 0.0], [0.2, 0.31], [0.2, 0.74], [0.1, 0.43], [0.2, 0.1], [0.6, 0.22], [1.1, 0.4], [1.6, 0.35], [2.0, 0.25], [2.0, 0.18], [2.1, 0.07]], "other_bands'_tops_eV": ["1.13", "1.55", "1.60", "1.65", "1.55 (unfinished)", "2.07 (unfinished)"], "moved_with_spin": false, "rise_in_the_cell's_pressure_from_start_to_top_GPa": -0.27}, "notes_on_the_results": {"doubts": ["The motion across the top is chiefly that of other atoms, so the barrier of the hopping atom's own step may differ."]}}, {"cell": 3, "took_the_site_of_a_host_atom": "Si", "solution_energy_eV": {"r²SCAN": 1.65, "PBEsol": 1.43, "RPBE": 1.71}, "barrier_eV": {"r²SCAN": 2.37, "PBEsol": 2.32, "RPBE": 2.03}, "top_over_the_element_eV": {"r²SCAN": 4.03, "PBEsol": 3.75, "RPBE": 3.75}, "end_over_start_eV": {"r²SCAN": 1.88, "PBEsol": 2.05, "RPBE": 1.48}, "log10_of_the_hop's_rate_per_s": {"100 °C": {"r²SCAN": -19.2, "PBEsol": -18.5, "RPBE": -14.6, "spread": 4.6}, "400 °C": {"r²SCAN": -4.6, "PBEsol": -4.2, "RPBE": -2.1, "spread": 2.5}}, "in_r²SCAN": {"start's_distance_from_the_void_Å": 2.2, "at_the_start": {"neighbours": {"N": {"count": 1, "shortest_Å": 2.57, "mean_Å": 2.57}, "Si": {"count": 3, "shortest_Å": 2.39, "mean_Å": 2.53}, "Ta": {"count": 8, "shortest_Å": 2.77, "mean_Å": 3.02}}, "charge_e": -0.67, "volume_Å³": 18.2, "moment_μB": 0.0, "atoms_near": "Si -0.10 -0.80 2.25; N 2.55 -0.29 0.20; Si -1.69 1.95 -0.29; Si -1.93 -0.03 -1.74; Ta 0.13 1.65 -2.22; Ta -0.20 -1.88 -2.17; Ta -2.36 -1.66 0.76; Ta 1.80 -2.30 0.79; Ta 2.34 1.97 -0.42; Ta 2.42 -0.73 -1.80; Ta -1.96 1.04 2.18; Ta 2.18 0.24 2.27; N -1.09 2.76 1.26; N 1.70 -2.65 -1.35; N 2.33 2.20 1.61"}, "host_atoms_displaced_over_1_Å_at_the_start": {"Si": 1}, "rise_in_the_cell's_pressure_on_insertion_GPa": 2.37, "estimated_change_at_a_relaxed_volume_eV": {"solution_energy": -0.13, "barrier": -0.11}, "at_the_top": {"neighbours": {"Si": {"count": 3, "shortest_Å": 2.54, "mean_Å": 2.58}, "Ta": {"count": 6, "shortest_Å": 2.89, "mean_Å": 3.11}}, "charge_e": -0.43, "volume_Å³": 20.7, "moment_μB": 0.0, "atoms_near": "Si 0.17 -0.47 2.49; Si -1.33 2.18 0.04; Si -1.60 0.73 -1.99; N 2.78 -0.07 0.57; Ta 0.52 2.18 -1.83; Ta -2.09 -1.49 1.34; Ta 2.66 -0.54 -1.50; Ta 2.09 -2.06 1.09; Ta 2.61 1.99 0.01; Ta -1.70 1.28 2.56; N 1.96 -2.52 -0.97; N -0.76 2.93 1.60"}, "moving_most_across_the_top": "Si, 5.3 Å from the guest", "at_the_end": {"neighbours": {"N": {"count": 1, "shortest_Å": 2.37, "mean_Å": 2.37}, "Si": {"count": 2, "shortest_Å": 2.52, "mean_Å": 2.56}, "Ta": {"count": 6, "shortest_Å": 2.8, "mean_Å": 3.01}}, "charge_e": -0.32, "volume_Å³": 19.6, "moment_μB": 0.0}, "jump_Å": 2.23, "neighbours_left_behind": 7, "other_atoms_that_moved_over_1_Å": ["Ta 2.0", "Si 1.5", "Si 1.4", "Si 1.3", "Si 1.1"], "band": [[0.0, 0.0], [0.5, 1.07], [0.9, 2.27], [0.6, 2.37], [0.6, 2.0], [1.3, 1.48], [1.7, 1.44], [1.7, 1.18], [1.4, 1.87], [2.2, 1.53], [2.2, 2.14]], "band's_warnings": ["neb_end_point"], "other_bands'_tops_eV": ["2.92 (unfinished)", "3.18 (unfinished)", "3.18 (unfinished)", "3.25 (unfinished)", "3.25 (unfinished)"], "moved_with_spin": false, "rise_in_the_cell's_pressure_from_start_to_top_GPa": 0.9}}], "run_times": ["a search for paths on the learned potential PET-MAD-S 1.6 (111 atoms): 4,441 s on 16 vCPUs (AMD EPYC).", "r²SCAN relaxations and elastic bands in our DFT code, for a guest in a void, 12 runs (111 atoms): 44 to 130 s each on one H200.", "searches for saddles and their ends with a learned potential, and not DFT, 6 runs (111 atoms): 31 to 99 s each on one shared H100.", "r²SCAN relaxations and elastic bands in our DFT code, for a guest in a void, 3 runs (111 atoms): 16 to 37 s each on one H100.", "searches for lower electronic states, and single points in r²SCAN, PBEsol and RPBE, in our DFT code, 2 runs (111 atoms): 110 to 140 s each on one H100.", "searches for lower electronic states, and single points in r²SCAN, PBEsol and RPBE, in our DFT code, 8 runs (110 to 111 atoms): 40 to 111 s each on one H200.", "r²SCAN relaxation of an element's crystal in our DFT code (1 atoms): 8 s on 8 vCPUs (AMD EPYC).", "PBEsol relaxation of an element's crystal in our DFT code (1 atoms): 6 s on 8 vCPUs (AMD EPYC).", "RPBE relaxation of an element's crystal in our DFT code (1 atoms): 7 s on 8 vCPUs (AMD EPYC)."]}